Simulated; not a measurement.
{"series": "Capture at the levels of Ca_Ga–Fe_Ga in wurtzite GaN", "what_changes": "the charge", "about": "These values are gathered from the members' own records, and the series may have further members that aren't given here. A pair of members is compared in the methods that have both. The methods disagree on it if two put it in opposite orders, each by more than any stated margin, and it's otherwise too close to tell if one is within that margin. Signs are counted likewise. A percentage is null where the mean size is within the margin. Agreement between methods doesn't show that they're right.", "quantities": [{"quantity": "the level above the valence band, in eV", "methods_and_checks": ["DFT, in supercells of 120 to 224 sites, with the screened hybrid HSE06, r²SCAN with 1/ε∞ of exact exchange (DD-r²SCAN), the middle-range hybrid HISS and plain r²SCAN. Each has its own band edges and its own curves, along the line between the two charges' minima. A small v is a vacancy. HSE06's levels passed their lab check, missing 55 measured ones, mostly in Si, Ge and GaN, by 0.13 eV on average (10% of the gap), while HISS's and r²SCAN's failed it. HSE06's differences within a host missed by 0.14 eV, nearly their own mean size, its only three in oxides were about 0.4 eV too shallow, and no gate oxide or silicon nitride was checked."], "members": [{"member": "(+1/0)", "note": "Its own record has further notes.", "HSE06": 0.09, "DD-r²SCAN": 0.36, "HISS": 0.37}, {"member": "(0/-1)", "HSE06": 0.75, "DD-r²SCAN": 0.92, "HISS": 0.92, "r²SCAN": 0.71}], "agreement": {"margin": 0.03, "all methods": {"on_each_member's_sign": {"agree": 2, "disagree": 0}, "on_each_pair's_order": {"disagree": 0}}, "DD-r²SCAN against HSE06": {"on_each_member's_sign": {"agree": 2, "disagree": 0}, "on_each_pair's_order": {"disagree": 0}, "mean_difference": 0.22, "mean_absolute_difference_as_percent_of_the_mean_size": 52.4, "mean_absolute_difference_in_changes_between_members_as_percent_of_their_mean_size": 15.2}, "HISS against HSE06": {"on_each_member's_sign": {"agree": 2, "disagree": 0}, "on_each_pair's_order": {"disagree": 0}, "mean_difference": 0.225, "mean_absolute_difference_as_percent_of_the_mean_size": 53.6, "mean_absolute_difference_in_changes_between_members_as_percent_of_their_mean_size": 16.7}}}, {"quantity": "the mean of the two charges' relaxation energies, in eV", "methods_and_checks": ["DFT, in supercells of 120 to 224 sites, with the screened hybrid HSE06, r²SCAN with 1/ε∞ of exact exchange (DD-r²SCAN), the middle-range hybrid HISS and plain r²SCAN. Each has its own band edges and its own curves, along the line between the two charges' minima. A small v is a vacancy. These missed their lab check: 20 in HSE06, mostly in GaN, were too large by 0.17 eV on average (53% of their mean), as an offset and not a factor, though changes within a host were good to 28%."], "members": [{"member": "(+1/0)", "note": "Its own record has further notes. HSE06's and DD-r²SCAN's rest on an extended curve. In HSE06, DD-r²SCAN and HISS Ca_Ga–Fe_Ga(0) changes its electronic state on the way to the conduction band, probably as its remaining hole hops to the carrier's atom.", "HSE06": 0.6, "DD-r²SCAN": 0.63, "HISS": 0.72}, {"member": "(0/-1)", "HSE06": 0.47, "DD-r²SCAN": 0.44, "HISS": 0.55, "r²SCAN": 0.46}], "agreement": {"margin": 0.03, "all methods": {"on_each_member's_sign": {"agree": 2, "disagree": 0}, "on_each_pair's_order": {"disagree": 0}}, "DD-r²SCAN against HSE06": {"on_each_member's_sign": {"agree": 2, "disagree": 0}, "on_each_pair's_order": {"disagree": 0}, "mean_difference": 0.0, "mean_absolute_difference_as_percent_of_the_mean_size": 5.6, "mean_absolute_difference_in_changes_between_members_as_percent_of_their_mean_size": 46.2}, "HISS against HSE06": {"on_each_member's_sign": {"agree": 2, "disagree": 0}, "on_each_pair's_order": {"disagree": 0}, "mean_absolute_difference_as_percent_of_the_mean_size": 18.7, "mean_absolute_difference_in_changes_between_members_as_percent_of_their_mean_size": 30.8}}}, {"quantity": "the classical barrier to capturing an electron, in eV, where the level is in the gap and the curves give one under 2.5", "methods_and_checks": ["DFT, in supercells of 120 to 224 sites, with the screened hybrid HSE06, r²SCAN with 1/ε∞ of exact exchange (DD-r²SCAN), the middle-range hybrid HISS and plain r²SCAN. Each has its own band edges and its own curves, along the line between the two charges' minima. A small v is a vacancy. These missed their lab check: half of 16 in HSE06 were 0.12 to 2.3 eV where the measured activation energy is under 0.09, so a high one doesn't show that the real capture is slow."], "members": [{"member": "(+1/0)", "note": "Its own record has further notes. HSE06's and DD-r²SCAN's rest on an extended curve. In HSE06 and DD-r²SCAN Ca_Ga–Fe_Ga(0) changes its electronic state on the way to the conduction band, probably as its remaining hole hops to the carrier's atom."}, {"member": "(0/-1)"}]}, {"quantity": "the classical barrier to capturing a hole, in eV, where the level is in the gap and the curves give one under 2.5", "methods_and_checks": ["DFT, in supercells of 120 to 224 sites, with the screened hybrid HSE06, r²SCAN with 1/ε∞ of exact exchange (DD-r²SCAN), the middle-range hybrid HISS and plain r²SCAN. Each has its own band edges and its own curves, along the line between the two charges' minima. A small v is a vacancy. These missed their lab check: half of 16 in HSE06 were 0.12 to 2.3 eV where the measured activation energy is under 0.09, so a high one doesn't show that the real capture is slow."], "members": [{"member": "(+1/0)", "note": "Its own record has further notes. HSE06's and DD-r²SCAN's rest on an extended curve.", "DD-r²SCAN": 0.02, "HISS": 0.04}, {"member": "(0/-1)", "note": "HSE06's, DD-r²SCAN's, HISS's and r²SCAN's rest on an extended curve.", "HSE06": 0.07, "HISS": 0.08, "r²SCAN": 0.07}]}]}